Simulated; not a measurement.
{"material": "amorphous SiO₂/largely crystalline HfO₂ with an oxide layer of 75% Ta and 25% Li", "family": "dipole layers between amorphous silica and largely crystalline hafnia", "design": {"dopant": "Li", "codopant": "Ta", "share": 75}, "added_cations_1e14_per_cm2": {"Li": 1.81, "Ta": 5.44}, "method": "Learned potentials made this structure. NEP89 quenched the two films, and PET-MAD relaxed them, and then, with every mass set to 25 u, melted the middle of the stack at 5000 K, held it at 3200 K for 4.5 ps, cooled it to 1400 K in 9 ps and then to 100 K, and relaxed it. r²SCAN at 500 eV (PAW, Γ point, dipole correction) then relaxed it for up to 12 steps, towards 0.12 eV/Å. Atoms tagged 0 stayed where the potentials put them, and those tagged 2 moved as one body. The undoped stacks' and crystalline oxides' values were calculated beforehand in the DFT code, with the same PAW files. A threshold shift is the vacuum step of a blank, which is the same stack with a layer of HfO₂, less this stack's.", "check_against_measurements": "This method missed its check: for six elements, differences between mean shifts were 0.32 V off, where 0.25 was allowed and predicting no change gives 0.44. That supports a large change's direction, and not its size. The other quantities are unchecked. No measured shift was compared for Li.", "limits": "There is no silicon channel, gate metal or fixed charge, and the layer was put at the interface by hand. The potentials have no explicit long-range electrostatics. PET-MAD's energies favour large dipoles more than r²SCAN's do, so it probably exaggerates differences between layers. The slab's free faces can set its gap. The melt's height is fixed by an assumed volume for each oxide, which the added thickness mostly repeats.", "note": "This is one small glass. Its step scatters from glass to glass by 0.6 to 1.2 V, depending on the layer, so only the mean of many is a prediction. A state's shares are as the DFT code divides it among the atoms, and another division would give other shares.", "zero_of_the_shifts": "The blank only adds HfO₂ to HfO₂, which should shift nothing, yet its vacuum step lies 0.26 ± 0.05 V from that of the stack with no layer, for an unknown cause. So the zero of these shifts is unsure by about that much, and those from the blank were mostly more negative than the measured ones.", "threshold_shift_of_all_cells_V": {"mean": -0.517, "standard_error": 0.08, "cells": 126, "mean_from_the_stack_with_no_layer": -0.257}, "r2SCAN": {"vacuum_step_hafnia_less_silica_eV": -0.586, "slab_gap_eV": 3.467, "highest_filled_state_shares": {"Si": 0.0, "O": 0.95, "Hf": 0.05, "Ta": 0.0, "Li": 0.0}, "lowest_empty_state_shares": {"Si": 0.0, "O": 0.44, "Hf": 0.28, "Ta": 0.27, "Li": 0.0}, "threshold_shift_V": -1.247, "largest_force_left_eV_per_angstrom": 0.108, "dopants": {"Li": {"effective_coordination_number": 2.89, "oxygen_bond_angstrom": 1.984, "share_of_its_oxygens_on_Si": 0.8, "share_of_its_oxygens_on_Hf": 0.0}, "Ta": {"effective_coordination_number": 4.83, "oxygen_bond_angstrom": 1.919, "share_of_its_oxygens_on_Si": 0.4, "share_of_its_oxygens_on_Hf": 0.52}}, "Si_O_Si_bridges": 42, "oxygens_on_one_Si": 12, "O_O_bonds": 0}, "structure_from_the_learned_potentials": {"cell_angstrom": [10.5, 10.5, 29.0], "elements": "Si O O O O Si O Si O O O O O O O O Si O O O O Si Si O Si Si Si Si O O O O O O O O O Si O O O Si Si O O O Si O Si Si Si Si O O Si O O O O O O O Si Si O O Si Si O Si O O Hf O O O Hf O O Hf O Hf Hf Hf O O O Hf Hf Hf O O O O O O O O O O O Hf O Hf Hf O O O Hf Hf O Hf O Hf O O O O O Hf Hf O O O O O Hf O O O O Hf Hf O Hf O O O O O O O Hf Hf Ta O O Ta Ta O Ta O O O Li O O O O Ta O O O O Ta Li O O", "tags": "111110011001101000000000011101110111111111001001100110110110101100000001212111111121211212121212122122221121111111212222212221112212211122221222111111111111111111111111", "positions_angstrom": [[2.656, 9.75, 10.764], [5.691, 3.297, 10.553], [8.534, 0.415, 13.474], [2.404, 8.156, 10.651], [4.057, 10.36, 10.274], [8.188, 0.898, 6.658], [1.486, 5.811, 5.009], [5.801, 3.809, 12.116], [6.499, 9.272, 13.728], [5.612, 6.841, 7.006], [10.018, 4.666, 8.268], [8.24, 3.384, 9.53], [8.747, 8.32, 12.946], [2.063, 1.444, 7.629], [8.725, 8.936, 10.264], [3.98, 1.221, 5.68], [5.26, 0.381, 6.251], [0.76, 6.857, 7.324], [5.217, 0.581, 7.852], [10.128, 4.132, 5.762], [8.543, 2.496, 6.985], [6.962, 6.324, 7.804], [1.515, 7.2, 5.918], [6.756, 0.891, 5.846], [4.861, 9.972, 8.96], [1.527, 6.806, 10.857], [9.589, 2.689, 10.232], [1.066, 10.366, 12.889], [9.312, 0.175, 5.684], [10.471, 7.861, 15.882], [7.224, 4.64, 11.735], [2.277, 5.987, 12.041], [3.102, 7.544, 6.132], [2.561, 10.275, 12.296], [9.248, 2.948, 13.818], [1.587, 10.461, 9.817], [6.273, 9.435, 9.564], [6.453, 5.501, 16.264], [10.466, 7.122, 11.255], [10.37, 1.738, 9.135], [6.592, 5.472, 9.164], [9.368, 1.637, 12.862], [1.259, 4.335, 5.722], [4.125, 8.691, 8.267], [1.571, 5.841, 9.572], [7.865, 5.227, 6.939], [2.407, 1.551, 5.999], [10.26, 5.853, 18.372], [8.097, 9.456, 13.948], [0.943, 5.465, 8.145], [9.067, 4.085, 7.017], [7.746, 9.154, 8.987], [0.517, 1.402, 12.86], [0.387, 9.993, 7.548], [9.585, 8.471, 11.544], [5.987, 2.732, 13.312], [1.448, 0.438, 5.303], [8.84, 1.72, 11.344], [9.935, 4.993, 15.291], [7.754, 7.709, 8.237], [5.689, 5.824, 17.643], [8.077, 10.421, 8.003], [6.996, 4.215, 10.098], [3.64, 6.001, 12.912], [0.643, 8.482, 5.366], [5.111, 9.277, 5.927], [0.287, 9.986, 5.925], [4.492, 8.036, 6.81], [2.027, 2.975, 5.265], [0.948, 0.635, 8.549], [1.867, 4.512, 7.226], [0.891, 9.653, 14.283], [8.447, 9.712, 22.452], [7.901, 6.243, 16.537], [4.566, 9.705, 23.939], [7.939, 4.569, 18.699], [9.646, 0.734, 19.752], [6.706, 1.463, 16.299], [3.446, 9.542, 20.388], [1.877, 5.846, 18.683], [5.882, 9.115, 16.325], [4.644, 7.966, 19.826], [0.613, 0.951, 23.549], [2.067, 9.816, 18.988], [7.332, 0.963, 22.169], [8.789, 6.324, 20.367], [8.709, 7.888, 18.166], [5.864, 0.958, 23.563], [7.277, 6.495, 18.811], [3.204, 6.196, 22.458], [3.708, 8.558, 18.118], [1.758, 9.698, 23.977], [6.37, 8.484, 18.892], [4.567, 6.2, 23.94], [3.316, 6.264, 20.134], [1.759, 6.196, 23.977], [1.477, 3.697, 14.353], [7.012, 6.212, 23.991], [1.762, 2.697, 23.976], [1.269, 7.814, 18.977], [4.617, 4.456, 21.975], [0.615, 7.949, 23.554], [4.613, 0.953, 21.977], [0.614, 4.448, 23.553], [2.441, 2.56, 18.594], [1.076, 4.132, 19.467], [4.57, 2.708, 23.932], [1.599, 5.884, 16.653], [4.0, 9.964, 16.627], [9.94, 8.12, 19.864], [8.486, 9.413, 15.544], [7.389, 2.7, 17.859], [3.327, 4.474, 18.094], [9.625, 4.435, 19.844], [9.86, 0.963, 21.966], [3.399, 2.963, 20.301], [9.864, 7.957, 21.97], [4.617, 7.948, 21.98], [9.817, 9.712, 23.924], [5.863, 4.458, 23.565], [8.45, 6.212, 22.458], [4.188, 3.57, 15.674], [7.335, 7.96, 22.172], [7.013, 2.709, 23.985], [7.009, 9.709, 23.982], [9.311, 3.072, 17.102], [4.709, 4.469, 19.751], [5.778, 3.097, 18.896], [2.086, 0.948, 22.161], [9.818, 6.206, 23.931], [8.882, 2.612, 20.209], [8.448, 2.712, 22.454], [3.203, 9.699, 22.46], [0.558, 9.752, 20.323], [7.588, 9.548, 17.541], [8.579, 9.591, 20.332], [9.861, 4.46, 21.969], [2.09, 7.947, 22.168], [7.334, 4.465, 22.174], [2.086, 4.448, 22.163], [3.647, 8.727, 15.048], [9.82, 2.708, 23.926], [5.866, 7.956, 23.567], [3.202, 2.7, 22.455], [5.524, 2.347, 15.144], [4.535, 4.728, 12.465], [10.322, 1.126, 15.552], [5.255, 8.088, 14.504], [0.15, 9.805, 16.075], [3.182, 5.8, 14.443], [2.534, 4.494, 15.669], [0.133, 9.644, 11.795], [5.864, 6.196, 20.181], [5.85, 6.355, 15.031], [9.139, 4.478, 12.443], [1.489, 3.095, 16.732], [6.702, 3.92, 16.044], [4.35, 0.944, 15.187], [9.849, 10.029, 17.831], [10.334, 2.995, 15.569], [10.41, 3.718, 11.132], [7.823, 0.816, 18.516], [3.454, 0.867, 18.068], [4.547, 7.347, 12.863], [9.856, 6.3, 16.566], [1.193, 3.358, 12.437], [1.85, 9.844, 16.834], [1.002, 1.29, 19.053]]}, "structure_after_r2SCAN": {"cell_angstrom": [10.5, 10.5, 29.0], "elements": "Si O O O O Si O Si O O O O O O O O Si O O O O Si Si O Si Si Si Si O O O O O O O O O Si O O O Si Si O O O Si O Si Si Si Si O O Si O O O O O O O Si Si O O Si Si O Si O O Hf O O O Hf O O Hf O Hf Hf Hf O O O Hf Hf Hf O O O O O O O O O O O Hf O Hf Hf O O O Hf Hf O Hf O Hf O O O O O Hf Hf O O O O O Hf O O O O Hf Hf O Hf O O O O O O O Hf Hf Ta O O Ta Ta O Ta O O O Li O O O O Ta O O O O Ta Li O O", "tags": "111110011001101000000000011101110111111111001001100110110110101100000001212111111121211212121212122122221121111111212222212221112212211122221222111111111111111111111111", "positions_angstrom": [[2.628, 9.727, 10.776], [5.635, 3.273, 10.517], [8.372, 0.336, 13.389], [2.362, 8.132, 10.676], [4.037, 10.319, 10.279], [8.188, 0.898, 6.658], [1.486, 5.811, 5.009], [5.721, 3.739, 12.101], [6.356, 9.163, 13.671], [5.612, 6.841, 7.006], [10.018, 4.666, 8.268], [8.195, 3.369, 9.519], [8.664, 8.263, 12.905], [2.063, 1.444, 7.629], [8.712, 8.925, 10.245], [3.98, 1.221, 5.68], [5.26, 0.381, 6.251], [0.76, 6.857, 7.324], [5.217, 0.581, 7.852], [10.128, 4.132, 5.762], [8.543, 2.496, 6.985], [6.962, 6.324, 7.804], [1.515, 7.2, 5.918], [6.756, 0.891, 5.846], [4.861, 9.972, 8.96], [1.486, 6.779, 10.868], [9.531, 2.648, 10.223], [0.989, 10.323, 12.885], [9.312, 0.175, 5.684], [10.266, 7.776, 15.844], [7.148, 4.585, 11.747], [2.184, 5.923, 12.048], [3.102, 7.544, 6.132], [2.491, 10.273, 12.299], [9.078, 2.856, 13.783], [1.582, 10.45, 9.809], [6.27, 9.437, 9.557], [6.252, 5.397, 16.238], [10.417, 7.085, 11.228], [10.356, 1.734, 9.119], [6.59, 5.47, 9.165], [9.243, 1.555, 12.826], [1.259, 4.335, 5.722], [4.125, 8.691, 8.267], [1.57, 5.833, 9.566], [7.865, 5.227, 6.939], [2.407, 1.551, 5.999], [10.042, 5.764, 18.347], [7.946, 9.379, 13.886], [0.943, 5.465, 8.145], [9.067, 4.085, 7.017], [7.738, 9.153, 8.982], [0.397, 1.343, 12.86], [0.387, 9.993, 7.548], [9.539, 8.431, 11.531], [5.867, 2.629, 13.268], [1.448, 0.438, 5.303], [8.773, 1.639, 11.286], [9.672, 4.886, 15.303], [7.754, 7.709, 8.237], [5.464, 5.72, 17.607], [8.077, 10.421, 8.003], [6.947, 4.193, 10.098], [3.541, 5.91, 12.928], [0.643, 8.482, 5.366], [5.111, 9.277, 5.927], [0.287, 9.986, 5.925], [4.492, 8.036, 6.81], [2.027, 2.975, 5.265], [0.948, 0.635, 8.549], [1.867, 4.512, 7.226], [0.786, 9.591, 14.266], [8.215, 9.626, 22.431], [7.69, 6.149, 16.539], [4.334, 9.619, 23.917], [7.738, 4.482, 18.667], [9.435, 0.652, 19.735], [6.499, 1.347, 16.303], [3.227, 9.456, 20.361], [1.661, 5.764, 18.648], [5.692, 9.01, 16.299], [4.44, 7.886, 19.805], [0.381, 0.864, 23.528], [1.852, 9.714, 18.967], [7.1, 0.877, 22.148], [8.564, 6.237, 20.34], [8.508, 7.798, 18.125], [5.632, 0.872, 23.541], [7.064, 6.403, 18.777], [2.972, 6.11, 22.437], [3.505, 8.458, 18.102], [1.526, 9.612, 23.955], [6.17, 8.4, 18.865], [4.335, 6.114, 23.918], [3.104, 6.177, 20.096], [1.527, 6.109, 23.956], [1.274, 3.649, 14.373], [6.78, 6.126, 23.969], [1.53, 2.611, 23.954], [1.045, 7.715, 18.965], [4.385, 4.369, 21.953], [0.383, 7.862, 23.532], [4.381, 0.867, 21.956], [0.382, 4.362, 23.531], [2.224, 2.453, 18.572], [0.86, 4.056, 19.437], [4.338, 2.621, 23.91], [1.378, 5.797, 16.622], [3.789, 9.857, 16.593], [9.716, 8.03, 19.856], [8.311, 9.34, 15.483], [7.169, 2.606, 17.854], [3.104, 4.383, 18.045], [9.411, 4.348, 19.823], [9.628, 0.876, 21.944], [3.17, 2.88, 20.268], [9.632, 7.871, 21.948], [4.385, 7.862, 21.959], [9.585, 9.626, 23.902], [5.631, 4.372, 23.543], [8.218, 6.125, 22.437], [3.979, 3.392, 15.654], [7.103, 7.874, 22.151], [6.781, 2.623, 23.963], [6.777, 9.623, 23.96], [9.101, 2.929, 17.1], [4.479, 4.389, 19.734], [5.572, 3.028, 18.897], [1.854, 0.862, 22.14], [9.586, 6.12, 23.91], [8.671, 2.529, 20.183], [8.216, 2.626, 22.432], [2.971, 9.613, 22.438], [0.335, 9.66, 20.296], [7.399, 9.477, 17.53], [8.364, 9.495, 20.292], [9.629, 4.374, 21.947], [1.858, 7.861, 22.147], [7.102, 4.379, 22.152], [1.854, 4.362, 22.142], [3.471, 8.61, 15.03], [9.588, 2.622, 23.904], [5.634, 7.869, 23.546], [2.97, 2.614, 22.433], [5.352, 2.22, 15.102], [4.452, 4.654, 12.455], [10.13, 1.038, 15.515], [5.112, 8.011, 14.505], [-0.051, 9.716, 16.029], [3.071, 5.673, 14.454], [2.368, 4.401, 15.689], [0.091, 9.598, 11.77], [5.654, 6.108, 20.149], [5.693, 6.258, 14.989], [9.044, 4.414, 12.489], [1.266, 3.006, 16.72], [6.498, 3.816, 16.016], [4.198, 0.8, 15.114], [9.62, 9.966, 17.777], [10.132, 2.912, 15.563], [10.32, 3.673, 11.151], [7.599, 0.731, 18.52], [3.244, 0.777, 18.017], [4.408, 7.269, 12.851], [9.648, 6.225, 16.552], [1.098, 3.27, 12.452], [1.639, 9.725, 16.823], [0.799, 1.192, 19.048]]}, "run_times": ["melt and quench of 2 cells with the learned potential PET-MAD, 64 runs (168 atoms): 2,199 to 11,601 s each on 4 vCPUs (AMD EPYC, Intel Xeon).", "r²SCAN relaxation, 127 runs (168 atoms): 124 to 690 s each on 16 vCPUs (AMD EPYC, Intel Xeon).", "HSE06 single point, 4 runs (168 atoms): 436 to 1,161 s each on 16 vCPUs (AMD EPYC, Intel Xeon)."]}